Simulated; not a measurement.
{"formula": "Ga3Sn", "space_group": "I4/mmm", "property": "Bader charges", "method": {"name": "r²SCAN, with Bader's analysis of the density", "program": "our DFT code", "known_error": "In our tests on over 100 crystals, our DFT code's and VASP's mean charges of an element differed by 0.01 e in the median, and by about 0.3 e at most, in perchlorates, where our DFT code's match a calculation with all the electrons."}, "notes": ["A Bader charge is not an oxidation state: in a salt it's usually smaller, and in an alloy it also counts how the atoms share the space.", "Our own script averages the atoms' charges, and gives any maximum of the density on a bond between two like atoms of a non-metal or metalloid to those atoms.", "Electrons between the atoms, as in an electride, count as an atom's unless the density has a maximum there.", "The values leave out spin–orbit coupling.", "The remaining notes are on the crystal's structure and ground state.", "r²SCAN puts grey tin, the reference for Sn, about 0.1 eV per atom too far below white tin, the metal (against the real difference in Mehl et al., arXiv:2010.07168). So a metal's formation energy can be about 0.1 eV too high for each Sn atom, as our fit to measured intermetallics also finds, with a wide scatter. That changes its energy above the hull only where elemental Sn is a competing phase."], "structure": {"cell": {"a": 4.108, "c": 9.794}, "sites": [["Ga", "2a", 0, 0, 0], ["Ga", "4d", 0, 0.5, 0.25], ["Sn", "2b", 0, 0, 0.5]], "relaxed_in": "r²SCAN", "starting_structure": "a calculated one from the Alexandria database"}, "values": {"mean_charges_e": {"Ga": -0.01, "Sn": 0.04}, "mean_basin_volumes_Å3": {"Ga": 19.6, "Sn": 23.9}}, "ground_state": {"method": "r²SCAN", "program": "our DFT code", "energy_above_hull_meV_per_atom": 197, "magnetic_order": "none"}, "run_times": {"this_property": ["Our DFT code, r²SCAN single point with Bader charges (4 atoms, 3,200 k-points): 22 s on 4 vCPUs (Intel Xeon)."]}}